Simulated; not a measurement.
{"material": "amorphous Ta₀.₇Si₀.₃O₁.₇₁N₀.₄₃ on 4H-SiC", "family": "amorphous insulators on GaN and silicon carbide", "design": {"channel": "4H-SiC", "host": "Ta", "guest": "Si", "share": 0.3, "nitrogen": 0.2}, "what": "one periodic stack of amorphous Ta₀.₇Si₀.₃O₁.₇₁N₀.₄₃ and 4H-SiC(0001), with two interfaces", "formula": "Ta21C120H24N15O60Si129", "method": "Quenched from the melt with the learned potential PET-MAD, and partly relaxed in r²SCAN with the channel's inner planes held. The barriers use this stack's line-up, HSE06 edges for the channel, and dielectric-dependent PBE0 edges for the vibrating glass. The channel is two mirrored halves, whose backs are capped with hydrogen and face each other across a gap.", "check_against_measurements": {"summary": "Barriers for holes were compared with 18 photoemission values from three groups, mostly of simple oxides on GaN. A change of insulator within one group's values was 0.63 eV off, against 1.03 eV for predicting no change, but among the metal oxides alone it was hardly better than predicting no change. Barriers for electrons failed the same check (1.6 eV off, no better than no change), and oxynitrides, the interface's own dipole and the other properties are unchecked.", "properties": {"barrier for holes": {"bar": "missed, with an error in a change of 0.63 eV, where 0.5 was allowed and predicting no change gives 1.03", "least_change_taken_as_resolved": "0.65 eV"}}, "failed": {"barrier for electrons": "an error in a change of 1.63 eV, against a bar of 0.50 and 1.60 for predicting no change"}}, "known_limit": "Against 12 measured cases on GaN and SiC, ten of this method's conduction edges were within about 0.8 eV, as often high as low. MgO's was about 3 eV too low, and that of an oxide of Al and Ti 1.5 eV too high. So a change in the barrier for electrons between insulators was no better than predicting none.", "caveats": ["By our own rule, a cell is partly crystallised if its cations' strongest Bragg peak is over half a perfect crystal's. Glassy ones have 0.15 to 0.4 of it, and some lie between.", "The hybrid's gaps of these glasses can miss those of real films by about 2 eV either way. Silica's is 9.9 eV against a measured 8.9 (Afanas'ev and Stesmans, 2000), and MgO's barriers on GaN are 2.3 eV for holes and 0.1 for electrons, against a measured 1.2 and 2.8 (Supardan and colleagues, 2019)."], "quench_ps": 13.8, "partly_crystallised": false, "strongest_bragg_peak_of_the_cations": 0.368, "barriers_ev": {"electrons": 0.003, "holes": 1.741}, "r2scan_gap_at_one_k_point_ev": 1.724, "largest_force_left_ev_angstrom": 0.07, "structure_from_learned_potential": {"lattice_angstrom": [[9.228, 5.328, 0.0], [-9.228, 5.328, 0.0], [0.0, 0.0, 43.329]], "sites_fractional": [["Si", 0.0075, 0.5009, 0.6302], ["Si", 0.1592, 0.8269, 0.6325], ["Si", 0.9969, 0.9935, 0.6326], ["Si", 0.1615, 0.3279, 0.6335], ["Si", 0.3315, 0.6685, 0.6327], ["Si", 0.3373, 0.1582, 0.6334], ["Si", 0.4976, 0.4986, 0.6356], ["Si", 0.6645, 0.8293, 0.632], ["Si", 0.5014, 0.9973, 0.6313], ["Si", 0.6733, 0.3363, 0.6319], ["Si", 0.8305, 0.6621, 0.6301], ["Si", 0.831, 0.1647, 0.6319], ["C", 0.1691, 0.6688, 0.6165], ["C", 0.3309, 0.9922, 0.6179], ["C", 0.1682, 0.1629, 0.6199], ["C", 0.3303, 0.4982, 0.6202], ["C", 0.4989, 0.8308, 0.6173], ["C", 0.5014, 0.3326, 0.62], ["C", 0.6631, 0.6617, 0.6179], ["C", 0.8332, 0.9985, 0.6185], ["C", 0.6655, 0.1667, 0.6176], ["C", 0.837, 0.4988, 0.6168], ["C", 0.9968, 0.83, 0.617], ["C", 0.9987, 0.3292, 0.6174], ["Si", 0.1678, 0.6678, 0.5738], ["Si", 0.3326, 0.9982, 0.5744], ["Si", 0.1671, 0.166, 0.5752], ["Si", 0.3329, 0.4999, 0.5753], ["Si", 0.4992, 0.8326, 0.5741], ["Si", 0.5002, 0.3335, 0.5752], ["Si", 0.6653, 0.6655, 0.5745], ["Si", 0.8335, 0.9997, 0.5746], ["Si", 0.6663, 0.1669, 0.5741], ["Si", 0.8338, 0.4996, 0.5737], ["Si", 0.9996, 0.8329, 0.5739], ["Si", 0.9999, 0.3324, 0.5741], ["C", 0.1667, 0.5, 0.56], ["C", 0.3333, 0.8333, 0.56], ["C", 0.1667, 1.0, 0.56], ["C", 0.3333, 0.3333, 0.56], ["C", 0.5, 0.6667, 0.56], ["C", 0.5, 0.1667, 0.56], ["C", 0.6667, 0.5, 0.56], ["C", 0.8333, 0.8333, 0.56], ["C", 0.6667, 1.0, 0.56], ["C", 0.8333, 0.3333, 0.56], ["C", 0.0, 0.6667, 0.56], ["C", 0.0, 0.1667, 0.56], ["Si", 0.1667, 0.5, 0.5163], ["Si", 0.3333, 0.8333, 0.5163], ["Si", 0.1667, 1.0, 0.5163], ["Si", 0.3333, 0.3333, 0.5163], ["Si", 0.5, 0.6667, 0.5163], ["Si", 0.5, 0.1667, 0.5163], ["Si", 0.6667, 0.5, 0.5163], ["Si", 0.8333, 0.8333, 0.5163], ["Si", 0.6667, 1.0, 0.5163], ["Si", 0.8333, 0.3333, 0.5163], ["Si", 0.0, 0.6667, 0.5163], ["Si", 0.0, 0.1667, 0.5163], ["C", 0.1667, 0.6667, 0.5017], ["C", 0.3333, 0.0, 0.5017], ["C", 0.1667, 0.1667, 0.5017], ["C", 0.3333, 0.5, 0.5017], ["C", 0.5, 0.8333, 0.5017], ["C", 0.5, 0.3333, 0.5017], ["C", 0.6667, 0.6667, 0.5017], ["C", 0.8333, 0.0, 0.5017], ["C", 0.6667, 0.1667, 0.5017], ["C", 0.8333, 0.5, 0.5017], ["C", 0.0, 0.8333, 0.5017], ["C", 0.0, 0.3333, 0.5017], ["Si", 0.1667, 0.6667, 0.4581], ["Si", 0.3333, 0.0, 0.4581], ["Si", 0.1667, 0.1667, 0.4581], ["Si", 0.3333, 0.5, 0.4581], ["Si", 0.5, 0.8333, 0.4581], ["Si", 0.5, 0.3333, 0.4581], ["Si", 0.6667, 0.6667, 0.4581], ["Si", 0.8333, 0.0, 0.4581], ["Si", 0.6667, 0.1667, 0.4581], ["Si", 0.8333, 0.5, 0.4581], ["Si", 0.0, 0.8333, 0.4581], ["Si", 0.0, 0.3333, 0.4581], ["C", 1.0, 0.5, 0.4437], ["C", 0.1667, 0.8333, 0.4437], ["C", 0.0, 0.0, 0.4437], ["C", 0.1667, 0.3333, 0.4437], ["C", 0.3333, 0.6667, 0.4437], ["C", 0.3333, 0.1667, 0.4437], ["C", 0.5, 0.5, 0.4437], ["C", 0.6667, 0.8333, 0.4437], ["C", 0.5, 1.0, 0.4437], ["C", 0.6667, 0.3333, 0.4437], ["C", 0.8333, 0.6667, 0.4437], ["C", 0.8333, 0.1667, 0.4437], ["Si", 1.0, 0.5, 0.4], ["Si", 0.1667, 0.8333, 0.4], ["Si", 0.0, 0.0, 0.4], ["Si", 0.1667, 0.3333, 0.4], ["Si", 0.3333, 0.6667, 0.4], ["Si", 0.3333, 0.1667, 0.4], ["Si", 0.5, 0.5, 0.4], ["Si", 0.6667, 0.8333, 0.4], ["Si", 0.5, 1.0, 0.4], ["Si", 0.6667, 0.3333, 0.4], ["Si", 0.8333, 0.6667, 0.4], ["Si", 0.8333, 0.1667, 0.4], ["C", 0.1667, 0.6667, 0.3855], ["C", 0.3333, 0.0, 0.3855], ["C", 0.1667, 0.1667, 0.3855], ["C", 0.3333, 0.5, 0.3855], ["C", 0.5, 0.8333, 0.3855], ["C", 0.5, 0.3333, 0.3855], ["C", 0.6667, 0.6667, 0.3855], ["C", 0.8333, 0.0, 0.3855], ["C", 0.6667, 0.1667, 0.3855], ["C", 0.8333, 0.5, 0.3855], ["C", 0.0, 0.8333, 0.3855], ["C", 0.0, 0.3333, 0.3855], ["H", 0.1667, 0.6667, 0.3608], ["H", 0.3333, 0.0, 0.3608], ["H", 0.1667, 0.1667, 0.3608], ["H", 0.3333, 0.5, 0.3608], ["H", 0.5, 0.8333, 0.3608], ["H", 0.5, 0.3333, 0.3608], ["H", 0.6667, 0.6667, 0.3608], ["H", 0.8333, 0.0, 0.3608], ["H", 0.6667, 0.1667, 0.3608], ["H", 0.8333, 0.5, 0.3608], ["H", 0.0, 0.8333, 0.3608], ["H", 0.0, 0.3333, 0.3608], ["Si", 0.0016, 0.504, 0.0005], ["Si", 0.1615, 0.8345, 0.9993], ["Si", 0.0014, 0.0048, 0.0007], ["Si", 0.1656, 0.3388, 0.0013], ["Si", 0.3343, 0.6746, 0.0001], ["Si", 0.3328, 0.1762, 0.0006], ["Si", 0.5054, 0.512, 0.9983], ["Si", 0.6641, 0.8414, 0.999], ["Si", 0.5024, 0.0109, 0.9986], ["Si", 0.6656, 0.3393, 0.0002], ["Si", 0.8349, 0.6763, 0.9985], ["Si", 0.8336, 0.1753, 0.9996], ["C", 0.1665, 0.6713, 0.0146], ["C", 0.3322, 0.0051, 0.0126], ["C", 0.1663, 0.1724, 0.0155], ["C", 0.3351, 0.5061, 0.0136], ["C", 0.4995, 0.8427, 0.0145], ["C", 0.501, 0.3415, 0.0141], ["C", 0.6695, 0.6757, 0.0142], ["C", 0.8337, 0.0068, 0.0135], ["C", 0.6666, 0.1731, 0.0145], ["C", 0.8336, 0.5067, 0.0131], ["C", 0.9992, 0.8376, 0.015], ["C", 0.9997, 0.3378, 0.0156], ["Si", 0.1667, 0.6675, 0.058], ["Si", 0.3332, 0.0005, 0.0573], ["Si", 0.1665, 0.1675, 0.0585], ["Si", 0.3341, 0.5012, 0.0577], ["Si", 0.5, 0.8353, 0.0578], ["Si", 0.5002, 0.3351, 0.0579], ["Si", 0.6674, 0.6683, 0.0576], ["Si", 0.8332, 0.001, 0.0575], ["Si", 0.6664, 0.1673, 0.058], ["Si", 0.8332, 0.5014, 0.0575], ["Si", 0.9994, 0.8336, 0.0581], ["Si", 0.9998, 0.3337, 0.0585], ["C", 0.1667, 0.5, 0.0725], ["C", 0.3333, 0.8333, 0.0725], ["C", 0.1667, 1.0, 0.0725], ["C", 0.3333, 0.3333, 0.0725], ["C", 0.5, 0.6667, 0.0725], ["C", 0.5, 0.1667, 0.0725], ["C", 0.6667, 0.5, 0.0725], ["C", 0.8333, 0.8333, 0.0725], ["C", 0.6667, 1.0, 0.0725], ["C", 0.8333, 0.3333, 0.0725], ["C", 0.0, 0.6667, 0.0725], ["C", 0.0, 0.1667, 0.0725], ["Si", 0.1667, 0.5, 0.1162], ["Si", 0.3333, 0.8333, 0.1162], ["Si", 0.1667, 1.0, 0.1162], ["Si", 0.3333, 0.3333, 0.1162], ["Si", 0.5, 0.6667, 0.1162], ["Si", 0.5, 0.1667, 0.1162], ["Si", 0.6667, 0.5, 0.1162], ["Si", 0.8333, 0.8333, 0.1162], ["Si", 0.6667, 1.0, 0.1162], ["Si", 0.8333, 0.3333, 0.1162], ["Si", 0.0, 0.6667, 0.1162], ["Si", 0.0, 0.1667, 0.1162], ["C", 0.1667, 0.6667, 0.1308], ["C", 0.3333, 0.0, 0.1308], ["C", 0.1667, 0.1667, 0.1308], ["C", 0.3333, 0.5, 0.1308], ["C", 0.5, 0.8333, 0.1308], ["C", 0.5, 0.3333, 0.1308], ["C", 0.6667, 0.6667, 0.1308], ["C", 0.8333, 0.0, 0.1308], ["C", 0.6667, 0.1667, 0.1308], ["C", 0.8333, 0.5, 0.1308], ["C", 0.0, 0.8333, 0.1308], ["C", 0.0, 0.3333, 0.1308], ["Si", 0.1667, 0.6667, 0.1743], ["Si", 0.3333, 0.0, 0.1743], ["Si", 0.1667, 0.1667, 0.1743], ["Si", 0.3333, 0.5, 0.1743], ["Si", 0.5, 0.8333, 0.1743], ["Si", 0.5, 0.3333, 0.1743], ["Si", 0.6667, 0.6667, 0.1743], ["Si", 0.8333, 0.0, 0.1743], ["Si", 0.6667, 0.1667, 0.1743], ["Si", 0.8333, 0.5, 0.1743], ["Si", 0.0, 0.8333, 0.1743], ["Si", 0.0, 0.3333, 0.1743], ["C", 1.0, 0.5, 0.1887], ["C", 0.1667, 0.8333, 0.1887], ["C", 0.0, 0.0, 0.1887], ["C", 0.1667, 0.3333, 0.1887], ["C", 0.3333, 0.6667, 0.1887], ["C", 0.3333, 0.1667, 0.1887], ["C", 0.5, 0.5, 0.1887], ["C", 0.6667, 0.8333, 0.1887], ["C", 0.5, 1.0, 0.1887], ["C", 0.6667, 0.3333, 0.1887], ["C", 0.8333, 0.6667, 0.1887], ["C", 0.8333, 0.1667, 0.1887], ["Si", 1.0, 0.5, 0.2324], ["Si", 0.1667, 0.8333, 0.2324], ["Si", 0.0, 0.0, 0.2324], ["Si", 0.1667, 0.3333, 0.2324], ["Si", 0.3333, 0.6667, 0.2324], ["Si", 0.3333, 0.1667, 0.2324], ["Si", 0.5, 0.5, 0.2324], ["Si", 0.6667, 0.8333, 0.2324], ["Si", 0.5, 1.0, 0.2324], ["Si", 0.6667, 0.3333, 0.2324], ["Si", 0.8333, 0.6667, 0.2324], ["Si", 0.8333, 0.1667, 0.2324], ["C", 0.1667, 0.6667, 0.247], ["C", 0.3333, 0.0, 0.247], ["C", 0.1667, 0.1667, 0.247], ["C", 0.3333, 0.5, 0.247], ["C", 0.5, 0.8333, 0.247], ["C", 0.5, 0.3333, 0.247], ["C", 0.6667, 0.6667, 0.247], ["C", 0.8333, 0.0, 0.247], ["C", 0.6667, 0.1667, 0.247], ["C", 0.8333, 0.5, 0.247], ["C", 0.0, 0.8333, 0.247], ["C", 0.0, 0.3333, 0.247], ["H", 0.1667, 0.6667, 0.2717], ["H", 0.3333, 0.0, 0.2717], ["H", 0.1667, 0.1667, 0.2717], ["H", 0.3333, 0.5, 0.2717], ["H", 0.5, 0.8333, 0.2717], ["H", 0.5, 0.3333, 0.2717], ["H", 0.6667, 0.6667, 0.2717], ["H", 0.8333, 0.0, 0.2717], ["H", 0.6667, 0.1667, 0.2717], ["H", 0.8333, 0.5, 0.2717], ["H", 0.0, 0.8333, 0.2717], ["H", 0.0, 0.3333, 0.2717], ["O", 0.5514, 0.2762, 0.897], ["O", 0.3079, 0.7373, 0.8034], ["O", 0.8162, 0.1686, 0.6693], ["N", 0.5286, 0.7318, 0.9066], ["O", 0.5134, 0.1642, 0.7161], ["O", 0.044, 0.0714, 0.8703], ["O", 0.6533, 0.3282, 0.9621], ["N", 0.3384, 0.8739, 0.7164], ["O", 0.9294, 0.5502, 0.7107], ["O", 0.6527, 0.6665, 0.8039], ["O", 0.6358, 0.5429, 0.9034], ["Ta", 0.9493, 0.4493, 0.754], ["O", 0.0314, 0.1863, 0.7281], ["N", 0.8547, 0.8457, 0.9121], ["O", 0.3557, 0.1316, 0.6697], ["Ta", 0.9935, 0.7586, 0.7664], ["Ta", 0.1714, 0.1706, 0.9361], ["O", 0.7585, 0.9928, 0.8043], ["Ta", 0.4751, 0.8299, 0.9341], ["O", 0.0763, 0.4343, 0.783], ["O", 0.2975, 0.7981, 0.9115], ["Si", 0.8832, 0.9492, 0.8805], ["O", 0.109, 0.5051, 0.9056], ["O", 0.5097, 0.2879, 0.8041], ["Ta", 0.1467, 0.6617, 0.6999], ["Ta", 0.4954, 0.4704, 0.8077], ["N", 0.0235, 0.7056, 0.8902], ["Ta", 0.915, 0.6382, 0.8494], ["O", 0.721, 0.4887, 0.8529], ["Si", 0.3538, 0.8248, 0.8368], ["Ta", 0.5152, 0.8275, 0.6975], ["O", 0.2891, 0.2949, 0.9042], ["Si", 0.0544, 0.8959, 0.6938], ["O", 0.8264, 0.2942, 0.7259], ["O", 0.7081, 0.3569, 0.671], ["Ta", 0.0106, 0.819, 0.9286], ["O", 0.0198, 0.0082, 0.9632], ["Ta", 0.1678, 0.508, 0.8213], ["Ta", 0.99, 0.3475, 0.9335], ["O", 0.3441, 0.5079, 0.8062], ["Ta", 0.3465, 0.1007, 0.8032], ["O", 0.0431, 0.5202, 0.6664], ["O", 0.1499, 0.3266, 0.9631], ["Si", 0.5771, 0.4236, 0.877], ["O", 0.492, 0.4962, 0.6731], ["O", 0.9522, 0.7988, 0.7223], ["Ta", 0.1097, 0.0831, 0.7495], ["Si", 0.1393, 0.3303, 0.7078], ["O", 0.832, 0.8252, 0.8528], ["O", 0.8333, 0.1977, 0.9622], ["Ta", 0.6857, 0.1629, 0.7008], ["N", 0.2023, 0.9293, 0.7737], ["O", 0.1585, 0.0034, 0.9163], ["O", 0.6658, 0.1496, 0.8452], ["O", 0.9904, 0.9701, 0.6704], ["O", 0.3389, 0.6888, 0.9628], ["O", 0.5144, 0.0297, 0.9595], ["Ta", 0.6783, 0.1158, 0.8023], ["O", 0.1381, 0.3135, 0.6709], ["N", 0.9428, 0.9281, 0.7715], ["N", 0.6405, 0.8205, 0.6704], ["O", 0.0171, 0.1994, 0.9175], ["O", 0.2423, 0.1431, 0.8314], ["O", 0.2629, 0.1958, 0.7745], ["O", 0.3237, 0.957, 0.8362], ["Ta", 0.22, 0.2573, 0.8625], ["O", 0.8419, 0.6927, 0.9601], ["O", 0.8233, 0.6451, 0.6678], ["O", 0.1201, 0.4652, 0.7193], ["O", 0.1342, 0.8174, 0.9621], ["Si", 0.1668, 0.6693, 0.8936], ["O", 0.2441, 0.6793, 0.8579], ["O", 0.2958, 0.3541, 0.7184], ["N", 0.1306, 0.811, 0.6728], ["Si", 0.7846, 0.5146, 0.6916], ["Si", 0.6324, 0.0156, 0.8691], ["O", 0.5167, 0.8765, 0.8484], ["O", 0.6685, 0.4982, 0.7165], ["O", 0.4846, 0.6735, 0.7256], ["N", 0.4436, 0.405, 0.8523], ["O", 0.5716, 0.0258, 0.9032], ["Ta", 0.6287, 0.2105, 0.9279], ["O", 0.6494, 0.9954, 0.7217], ["O", 0.8583, 0.5499, 0.7689], ["O", 0.5274, 0.5346, 0.9613], ["Ta", 0.4908, 0.5007, 0.7204], ["O", 0.8139, 0.3077, 0.9116], ["N", 0.4883, 0.022, 0.7833], ["Ta", 0.3176, 0.8493, 0.7626], ["O", 0.0065, 0.4912, 0.9632], ["O", 0.3251, 0.6891, 0.6718], ["Si", 0.3551, 0.0476, 0.7022], ["O", 0.9965, 0.5368, 0.8337], ["O", 0.8018, 0.284, 0.783], ["Ta", 0.8212, 0.8456, 0.8086], ["O", 0.3244, 0.1933, 0.9631], ["N", 0.1291, 0.3574, 0.8471], ["O", 0.7801, 0.018, 0.8751], ["N", 0.6423, 0.8403, 0.9602], ["O", 0.5183, 0.002, 0.6695], ["N", 0.1941, 0.0336, 0.7151], ["Ta", 0.652, 0.6928, 0.9313], ["N", 0.122, 0.6724, 0.7491], ["O", 0.4983, 0.4639, 0.7622], ["N", 0.9504, 0.7531, 0.8116]]}, "structure_after_r2scan": {"lattice_angstrom": [[9.228, 5.328, 0.0], [-9.228, 5.328, 0.0], [0.0, 0.0, 43.329]], "sites_fractional": [["Si", 0.0075, 0.4986, 0.6303], ["Si", 0.1596, 0.8242, 0.6322], ["Si", 0.9987, 0.9924, 0.6325], ["Si", 0.1617, 0.3252, 0.6336], ["Si", 0.3314, 0.6656, 0.6326], ["Si", 0.3392, 0.1579, 0.633], ["Si", 0.4981, 0.4967, 0.6356], ["Si", 0.6657, 0.8281, 0.6321], ["Si", 0.5011, 0.9957, 0.6314], ["Si", 0.6736, 0.3351, 0.632], ["Si", 0.8309, 0.6608, 0.6305], ["Si", 0.8317, 0.1631, 0.6318], ["C", 0.1691, 0.6662, 0.6165], ["C", 0.3311, 0.9908, 0.6177], ["C", 0.1695, 0.1617, 0.6198], ["C", 0.3305, 0.496, 0.6203], ["C", 0.4992, 0.8295, 0.6174], ["C", 0.5024, 0.3318, 0.6198], ["C", 0.6639, 0.6607, 0.618], ["C", 0.8344, 0.9973, 0.6185], ["C", 0.6658, 0.1653, 0.6178], ["C", 0.8376, 0.4978, 0.617], ["C", 0.9971, 0.8282, 0.617], ["C", 0.9992, 0.3277, 0.6174], ["Si", 0.1677, 0.6674, 0.5737], ["Si", 0.3325, 0.9977, 0.5743], ["Si", 0.1673, 0.1658, 0.5751], ["Si", 0.3329, 0.4994, 0.5754], ["Si", 0.4991, 0.8323, 0.5742], ["Si", 0.5006, 0.3335, 0.5752], ["Si", 0.6655, 0.6653, 0.5746], ["Si", 0.8337, 0.9995, 0.5746], ["Si", 0.6663, 0.1668, 0.5742], ["Si", 0.834, 0.4995, 0.5738], ["Si", 0.9995, 0.8325, 0.574], ["Si", 0.9998, 0.3321, 0.5742], ["C", 0.1667, 0.5, 0.56], ["C", 0.3333, 0.8333, 0.56], ["C", 0.1667, 1.0, 0.56], ["C", 0.3333, 0.3333, 0.56], ["C", 0.5, 0.6667, 0.56], ["C", 0.5, 0.1667, 0.56], ["C", 0.6667, 0.5, 0.56], ["C", 0.8333, 0.8333, 0.56], ["C", 0.6667, 1.0, 0.56], ["C", 0.8333, 0.3333, 0.56], ["C", 0.0, 0.6667, 0.56], ["C", 0.0, 0.1667, 0.56], ["Si", 0.1667, 0.5, 0.5163], ["Si", 0.3333, 0.8333, 0.5163], ["Si", 0.1667, 1.0, 0.5163], ["Si", 0.3333, 0.3333, 0.5163], ["Si", 0.5, 0.6667, 0.5163], ["Si", 0.5, 0.1667, 0.5163], ["Si", 0.6667, 0.5, 0.5163], ["Si", 0.8333, 0.8333, 0.5163], ["Si", 0.6667, 1.0, 0.5163], ["Si", 0.8333, 0.3333, 0.5163], ["Si", 0.0, 0.6667, 0.5163], ["Si", 0.0, 0.1667, 0.5163], ["C", 0.1667, 0.6667, 0.5017], ["C", 0.3333, 0.0, 0.5017], ["C", 0.1667, 0.1667, 0.5017], ["C", 0.3333, 0.5, 0.5017], ["C", 0.5, 0.8333, 0.5017], ["C", 0.5, 0.3333, 0.5017], ["C", 0.6667, 0.6667, 0.5017], ["C", 0.8333, 0.0, 0.5017], ["C", 0.6667, 0.1667, 0.5017], ["C", 0.8333, 0.5, 0.5017], ["C", 0.0, 0.8333, 0.5017], ["C", 0.0, 0.3333, 0.5017], ["Si", 0.1667, 0.6667, 0.4581], ["Si", 0.3333, 0.0, 0.4581], ["Si", 0.1667, 0.1667, 0.4581], ["Si", 0.3333, 0.5, 0.4581], ["Si", 0.5, 0.8333, 0.4581], ["Si", 0.5, 0.3333, 0.4581], ["Si", 0.6667, 0.6667, 0.4581], ["Si", 0.8333, 0.0, 0.4581], ["Si", 0.6667, 0.1667, 0.4581], ["Si", 0.8333, 0.5, 0.4581], ["Si", 0.0, 0.8333, 0.4581], ["Si", 0.0, 0.3333, 0.4581], ["C", 1.0, 0.5, 0.4437], ["C", 0.1667, 0.8333, 0.4437], ["C", 0.0, 0.0, 0.4437], ["C", 0.1667, 0.3333, 0.4437], ["C", 0.3333, 0.6667, 0.4437], ["C", 0.3333, 0.1667, 0.4437], ["C", 0.5, 0.5, 0.4437], ["C", 0.6667, 0.8333, 0.4437], ["C", 0.5, 1.0, 0.4437], ["C", 0.6667, 0.3333, 0.4437], ["C", 0.8333, 0.6667, 0.4437], ["C", 0.8333, 0.1667, 0.4437], ["Si", 1.0, 0.5, 0.4], ["Si", 0.1667, 0.8333, 0.4], ["Si", 0.0, 0.0, 0.4], ["Si", 0.1667, 0.3333, 0.4], ["Si", 0.3333, 0.6667, 0.4], ["Si", 0.3333, 0.1667, 0.4], ["Si", 0.5, 0.5, 0.4], ["Si", 0.6667, 0.8333, 0.4], ["Si", 0.5, 1.0, 0.4], ["Si", 0.6667, 0.3333, 0.4], ["Si", 0.8333, 0.6667, 0.4], ["Si", 0.8333, 0.1667, 0.4], ["C", 0.1667, 0.6667, 0.3855], ["C", 0.3333, 0.0, 0.3855], ["C", 0.1667, 0.1667, 0.3855], ["C", 0.3333, 0.5, 0.3855], ["C", 0.5, 0.8333, 0.3855], ["C", 0.5, 0.3333, 0.3855], ["C", 0.6667, 0.6667, 0.3855], ["C", 0.8333, 0.0, 0.3855], ["C", 0.6667, 0.1667, 0.3855], ["C", 0.8333, 0.5, 0.3855], ["C", 0.0, 0.8333, 0.3855], ["C", 0.0, 0.3333, 0.3855], ["H", 0.1667, 0.6667, 0.3608], ["H", 0.3333, 0.0, 0.3608], ["H", 0.1667, 0.1667, 0.3608], ["H", 0.3333, 0.5, 0.3608], ["H", 0.5, 0.8333, 0.3608], ["H", 0.5, 0.3333, 0.3608], ["H", 0.6667, 0.6667, 0.3608], ["H", 0.8333, 0.0, 0.3608], ["H", 0.6667, 0.1667, 0.3608], ["H", 0.8333, 0.5, 0.3608], ["H", 0.0, 0.8333, 0.3608], ["H", 0.0, 0.3333, 0.3608], ["Si", 0.0016, 0.5015, 0.0008], ["Si", 0.1615, 0.832, 0.0003], ["Si", 0.0008, 0.0024, 0.0013], ["Si", 0.1652, 0.336, 0.0016], ["Si", 0.3339, 0.6721, 0.0003], ["Si", 0.3324, 0.1736, 0.0011], ["Si", 0.505, 0.5081, 0.9989], ["Si", 0.6643, 0.8376, 0.9992], ["Si", 0.5021, 0.0072, 0.9992], ["Si", 0.6648, 0.3363, 0.0006], ["Si", 0.8346, 0.6728, 0.9993], ["Si", 0.8318, 0.1727, 0.9994], ["C", 0.1664, 0.6687, 0.0149], ["C", 0.3322, 0.003, 0.0128], ["C", 0.1658, 0.1701, 0.0158], ["C", 0.3347, 0.5037, 0.0136], ["C", 0.4996, 0.8396, 0.0147], ["C", 0.5007, 0.3388, 0.0144], ["C", 0.6691, 0.6726, 0.0145], ["C", 0.8331, 0.0049, 0.0133], ["C", 0.666, 0.1706, 0.0147], ["C", 0.8335, 0.5038, 0.0132], ["C", 0.9989, 0.8355, 0.0154], ["C", 0.9989, 0.335, 0.0154], ["Si", 0.1666, 0.6669, 0.0582], ["Si", 0.3332, 0.0001, 0.0575], ["Si", 0.1663, 0.1671, 0.0587], ["Si", 0.3339, 0.5007, 0.0577], ["Si", 0.5, 0.8347, 0.0579], ["Si", 0.5002, 0.3346, 0.058], ["Si", 0.6673, 0.6678, 0.0578], ["Si", 0.833, 0.0007, 0.0575], ["Si", 0.6664, 0.1669, 0.0581], ["Si", 0.8332, 0.5008, 0.0576], ["Si", 0.9993, 0.8332, 0.0583], ["Si", 0.9995, 0.3331, 0.0584], ["C", 0.1667, 0.5, 0.0725], ["C", 0.3333, 0.8333, 0.0725], ["C", 0.1667, 1.0, 0.0725], ["C", 0.3333, 0.3333, 0.0725], ["C", 0.5, 0.6667, 0.0725], ["C", 0.5, 0.1667, 0.0725], ["C", 0.6667, 0.5, 0.0725], ["C", 0.8333, 0.8333, 0.0725], ["C", 0.6667, 1.0, 0.0725], ["C", 0.8333, 0.3333, 0.0725], ["C", 0.0, 0.6667, 0.0725], ["C", 0.0, 0.1667, 0.0725], ["Si", 0.1667, 0.5, 0.1162], ["Si", 0.3333, 0.8333, 0.1162], ["Si", 0.1667, 1.0, 0.1162], ["Si", 0.3333, 0.3333, 0.1162], ["Si", 0.5, 0.6667, 0.1162], ["Si", 0.5, 0.1667, 0.1162], ["Si", 0.6667, 0.5, 0.1162], ["Si", 0.8333, 0.8333, 0.1162], ["Si", 0.6667, 1.0, 0.1162], ["Si", 0.8333, 0.3333, 0.1162], ["Si", 0.0, 0.6667, 0.1162], ["Si", 0.0, 0.1667, 0.1162], ["C", 0.1667, 0.6667, 0.1308], ["C", 0.3333, 0.0, 0.1308], ["C", 0.1667, 0.1667, 0.1308], ["C", 0.3333, 0.5, 0.1308], ["C", 0.5, 0.8333, 0.1308], ["C", 0.5, 0.3333, 0.1308], ["C", 0.6667, 0.6667, 0.1308], ["C", 0.8333, 0.0, 0.1308], ["C", 0.6667, 0.1667, 0.1308], ["C", 0.8333, 0.5, 0.1308], ["C", 0.0, 0.8333, 0.1308], ["C", 0.0, 0.3333, 0.1308], ["Si", 0.1667, 0.6667, 0.1743], ["Si", 0.3333, 0.0, 0.1743], ["Si", 0.1667, 0.1667, 0.1743], ["Si", 0.3333, 0.5, 0.1743], ["Si", 0.5, 0.8333, 0.1743], ["Si", 0.5, 0.3333, 0.1743], ["Si", 0.6667, 0.6667, 0.1743], ["Si", 0.8333, 0.0, 0.1743], ["Si", 0.6667, 0.1667, 0.1743], ["Si", 0.8333, 0.5, 0.1743], ["Si", 0.0, 0.8333, 0.1743], ["Si", 0.0, 0.3333, 0.1743], ["C", 1.0, 0.5, 0.1887], ["C", 0.1667, 0.8333, 0.1887], ["C", 0.0, 0.0, 0.1887], ["C", 0.1667, 0.3333, 0.1887], ["C", 0.3333, 0.6667, 0.1887], ["C", 0.3333, 0.1667, 0.1887], ["C", 0.5, 0.5, 0.1887], ["C", 0.6667, 0.8333, 0.1887], ["C", 0.5, 1.0, 0.1887], ["C", 0.6667, 0.3333, 0.1887], ["C", 0.8333, 0.6667, 0.1887], ["C", 0.8333, 0.1667, 0.1887], ["Si", 1.0, 0.5, 0.2324], ["Si", 0.1667, 0.8333, 0.2324], ["Si", 0.0, 0.0, 0.2324], ["Si", 0.1667, 0.3333, 0.2324], ["Si", 0.3333, 0.6667, 0.2324], ["Si", 0.3333, 0.1667, 0.2324], ["Si", 0.5, 0.5, 0.2324], ["Si", 0.6667, 0.8333, 0.2324], ["Si", 0.5, 1.0, 0.2324], ["Si", 0.6667, 0.3333, 0.2324], ["Si", 0.8333, 0.6667, 0.2324], ["Si", 0.8333, 0.1667, 0.2324], ["C", 0.1667, 0.6667, 0.247], ["C", 0.3333, 0.0, 0.247], ["C", 0.1667, 0.1667, 0.247], ["C", 0.3333, 0.5, 0.247], ["C", 0.5, 0.8333, 0.247], ["C", 0.5, 0.3333, 0.247], ["C", 0.6667, 0.6667, 0.247], ["C", 0.8333, 0.0, 0.247], ["C", 0.6667, 0.1667, 0.247], ["C", 0.8333, 0.5, 0.247], ["C", 0.0, 0.8333, 0.247], ["C", 0.0, 0.3333, 0.247], ["H", 0.1667, 0.6667, 0.2717], ["H", 0.3333, 0.0, 0.2717], ["H", 0.1667, 0.1667, 0.2717], ["H", 0.3333, 0.5, 0.2717], ["H", 0.5, 0.8333, 0.2717], ["H", 0.5, 0.3333, 0.2717], ["H", 0.6667, 0.6667, 0.2717], ["H", 0.8333, 0.0, 0.2717], ["H", 0.6667, 0.1667, 0.2717], ["H", 0.8333, 0.5, 0.2717], ["H", 0.0, 0.8333, 0.2717], ["H", 0.0, 0.3333, 0.2717], ["O", 0.5583, 0.2609, 0.8983], ["O", 0.3053, 0.7231, 0.8037], ["O", 0.8163, 0.1633, 0.6692], ["N", 0.5269, 0.7172, 0.9073], ["O", 0.5177, 0.1607, 0.7163], ["O", 0.0462, 0.0592, 0.871], ["O", 0.6541, 0.3231, 0.9623], ["N", 0.3395, 0.8692, 0.7163], ["O", 0.9311, 0.5523, 0.711], ["O", 0.6553, 0.647, 0.806], ["O", 0.6386, 0.5284, 0.9044], ["Ta", 0.9558, 0.437, 0.7547], ["O", 0.0317, 0.1711, 0.7276], ["N", 0.8558, 0.8341, 0.9131], ["O", 0.3657, 0.1345, 0.669], ["Ta", 0.9943, 0.7443, 0.7678], ["Ta", 0.1681, 0.1602, 0.9368], ["O", 0.753, 0.9703, 0.8051], ["Ta", 0.4805, 0.8231, 0.9344], ["O", 0.0777, 0.4205, 0.7847], ["O", 0.3039, 0.7991, 0.9116], ["Si", 0.8868, 0.9323, 0.8807], ["O", 0.1237, 0.504, 0.9068], ["O", 0.5059, 0.2717, 0.8025], ["Ta", 0.145, 0.6535, 0.6997], ["Ta", 0.4941, 0.4544, 0.8083], ["N", 0.0274, 0.6941, 0.8912], ["Ta", 0.9165, 0.6249, 0.851], ["O", 0.7262, 0.472, 0.8545], ["Si", 0.3519, 0.8155, 0.8364], ["Ta", 0.5161, 0.8206, 0.6976], ["O", 0.2915, 0.2802, 0.9047], ["Si", 0.0658, 0.8982, 0.6928], ["O", 0.8255, 0.2909, 0.726], ["O", 0.7089, 0.3545, 0.6713], ["Ta", 0.0124, 0.8067, 0.9294], ["O", 0.0178, 0.0033, 0.9637], ["Ta", 0.1698, 0.4972, 0.8228], ["Ta", 0.9979, 0.347, 0.9336], ["O", 0.3479, 0.4985, 0.8083], ["Ta", 0.3398, 0.0872, 0.8023], ["O", 0.0414, 0.5131, 0.6668], ["O", 0.1481, 0.321, 0.9633], ["Si", 0.5808, 0.4064, 0.8783], ["O", 0.494, 0.4941, 0.6731], ["O", 0.9706, 0.8164, 0.7235], ["Ta", 0.1014, 0.0559, 0.7481], ["Si", 0.1377, 0.3173, 0.7078], ["O", 0.8444, 0.8043, 0.854], ["O", 0.8266, 0.1936, 0.9615], ["Ta", 0.6878, 0.1579, 0.7008], ["N", 0.202, 0.9184, 0.772], ["O", 0.1562, 0.9916, 0.9172], ["O", 0.6743, 0.1399, 0.8454], ["O", 0.9953, 0.9678, 0.6701], ["O", 0.3394, 0.6865, 0.9629], ["O", 0.5181, 0.0227, 0.96], ["Ta", 0.6789, 0.0984, 0.8027], ["O", 0.1357, 0.3048, 0.6708], ["N", 0.9349, 0.9047, 0.7728], ["N", 0.6422, 0.8183, 0.6705], ["O", 0.0166, 0.1921, 0.9178], ["O", 0.2396, 0.1328, 0.8306], ["O", 0.2481, 0.1764, 0.7738], ["O", 0.3154, 0.9436, 0.8355], ["Ta", 0.2231, 0.2445, 0.8634], ["O", 0.8416, 0.686, 0.9607], ["O", 0.8231, 0.6432, 0.6682], ["O", 0.1145, 0.4506, 0.7193], ["O", 0.1341, 0.8106, 0.9631], ["Si", 0.1755, 0.6661, 0.8942], ["O", 0.2471, 0.6717, 0.8585], ["O", 0.2971, 0.3492, 0.7179], ["N", 0.1326, 0.8048, 0.6725], ["Si", 0.7844, 0.5117, 0.6917], ["Si", 0.6373, 0.0045, 0.8691], ["O", 0.514, 0.8691, 0.8488], ["O", 0.6707, 0.497, 0.7172], ["O", 0.4833, 0.6681, 0.7261], ["N", 0.4476, 0.3865, 0.8532], ["O", 0.5876, 0.0179, 0.9041], ["Ta", 0.6427, 0.203, 0.9297], ["O", 0.6507, 0.9896, 0.7215], ["O", 0.8619, 0.5334, 0.7693], ["O", 0.5278, 0.527, 0.9617], ["Ta", 0.4904, 0.4949, 0.7207], ["O", 0.825, 0.3097, 0.9112], ["N", 0.4856, 0.0049, 0.7843], ["Ta", 0.3186, 0.8379, 0.762], ["O", 0.007, 0.4869, 0.9634], ["O", 0.3254, 0.6837, 0.6719], ["Si", 0.3632, 0.045, 0.701], ["O", 0.9993, 0.5244, 0.8355], ["O", 0.8064, 0.2631, 0.783], ["Ta", 0.8203, 0.829, 0.8101], ["O", 0.3224, 0.1893, 0.9637], ["N", 0.1346, 0.349, 0.8493], ["O", 0.7788, 0.9926, 0.8727], ["N", 0.6434, 0.8309, 0.9602], ["O", 0.5146, 0.9975, 0.6699], ["N", 0.2061, 0.0351, 0.7134], ["Ta", 0.6525, 0.6808, 0.9316], ["N", 0.1265, 0.6577, 0.7492], ["O", 0.4938, 0.4553, 0.7625], ["N", 0.9552, 0.7386, 0.8118]]}, "definitions": "The barrier for holes is the channel's valence edge less the insulator's, and that for electrons is the insulator's conduction edge less the channel's. By our own rule, the glass's valence edge passes over one filled level for every 20 anions, which in oxides usually puts it 0.2 to 0.7 eV under the highest, and with nitrogen can put it further. Its conduction edge passes over up to as many empty levels that are spread over fewer than ten atoms.", "run_times": ["r²SCAN and HSE06 on the channel's crystal (8 atoms): 8 s on 16 vCPUs (Intel Xeon).", "melt, quench and vibrations of the glass with PET-MAD, 6 runs (104 atoms): 2,052 to 2,814 s each on 4 vCPUs (AMD EPYC).", "r²SCAN relaxation of the glass in the DFT code, 6 runs (104 atoms): 312 to 762 s each on 16 vCPUs (Intel Xeon).", "levels of the glass in the DFT code, once with HSE06 and twice with dielectric-dependent PBE0, 6 runs (104 atoms): 174 to 1,198 s each on 16 vCPUs (AMD EPYC, Intel Xeon).", "melt and quench of the insulator on the channel with PET-MAD, 10 runs (273 atoms): 737 to 3,133 s each on 16 vCPUs (AMD EPYC, Intel Xeon).", "r²SCAN relaxation of the stack in the DFT code, 10 runs (369 atoms): 167 to 811 s each on 16 vCPUs (Intel Xeon)."]}